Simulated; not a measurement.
{"title": "Dissociative adsorption, on bare Ir(111): O₂ dissociates at its O–O bond", "sort": "dissociative adsorption", "process": "Steps of this sort occur in chemical vapour and atomic layer deposition. These molecules and this surface are one of many combinations that were calculated for comparison, and need not be a working process.", "equation": "O₂ → O* + O*", "notation": "A star marks what is bound to the surface.", "surface": "bare Ir(111)", "molecules": ["O₂, oxygen"], "series": [{"series": "on several surfaces: O₂ dissociates at its O–O bond", "what_changes": "the surface", "here": "bare Ir(111)"}], "method": {"slab": "The slab was cut from the bulk crystal, with 4 atomic layers. The lowest 2 are held at the bulk's places. The cell has r²SCAN+rVV10's own lattice constants. For this record DFT relaxed all but the 32 held atoms of the slab's 64 (Ir₆₄), in a periodic cell of 10.84 by 10.84 Å at 120° (1.02 nm²) that is 22.5 Å high.", "dft": "Plane-wave PAW DFT in our DFT code, with a cutoff of 570 eV (around which the plane waves fade out), a 3×3 mesh of k-points shifted from Γ by 0.5 and 0.5 of a step, Gaussian smearing of 0.2 eV and a dipole correction. Each gas is one molecule in a box, at the same cutoff. Structures were converged on r²SCAN+rVV10's own forces, to 0.03 eV/Å unless a doubt says otherwise, by our optimiser, in which a learned potential only chooses the next point. Each energy is then a single point with a search for lower electronic states, magnetic ones included. The values in rev-vdW-DF2 and RPBE are such single points on r²SCAN+rVV10's structures, and not those methods' own minima or saddles. RPBE has no dispersion term, so can put a state that dispersion binds, as it does a large adsorbed molecule, far too high.", "search": "Paths were searched with the potential PET-MAD (PET-MAD-S 1.6, learned from r²SCAN without spin), with D3(BJ) added. From 2 choices of reacting atoms it relaxed 220 poses with the bonds half made, tried to climb from 32 of them to saddles, and drove the bonds from 20 other starts, and found 38 paths, repeats included. The choices were of these sorts: over one Ir atom; with the molecule's O brought to an Ir atom bonded to nine Ir, and its O to an Ir atom bonded to nine Ir. A second learned potential made 148 further searches for saddles and relaxed 200 poses of the adsorbed gas. 9 of the lowest paths were then tried in DFT. The record gives one that runs downhill from the gas if there is one, and otherwise the lowest, preferring those without side reactions. Each saddle has a negative curvature in DFT, and was followed down on both sides. A lower path, or another reaction altogether, may exist. Any barrier between the gas and the path's start wasn't searched for in DFT.", "zero_point_terms": "They are harmonic, from the vibrations of 3 atoms at and around the reacting bonds, with all the others held. Each is for r²SCAN+rVV10's own states, and needn't suit a method whose value is between others.", "warnings": "The optimiser's points go through the program's interface for dynamics, which can warn of a trajectory's energy whenever the search jumps to an unrelated structure. A real change of electronic state at a given structure shows against its single point, and is then listed as a doubt."}, "known_errors": ["This sort of step missed our check against measurements. Against 10 barriers from the gas to the dissociation of H₂, CH₄ and NH₃ on elemental metals, derived from experiments, r²SCAN+rVV10 was off by 0.34 eV on average (55% of their mean size), and too low in 9. Of 24 differences over 0.3 eV between those cases, r²SCAN+rVV10 had the right sign in 24, and was off by 0.26 eV (35%) on average. Most of the references are for a rigid face, where ours relaxes. That of H₂ on Ru is on the way in from the gas, where ours is a later saddle. No precursor was checked.", "In 97 random steps of this kind, searched with one potential, a second search with twice the tries found a path more than 0.1 eV lower, or one with no barrier, in 16, where barriers averaged 0.9 eV. Three slower ones hadn't ended, and neither search can find a mechanism that wasn't among its routes.", "On our structures, mostly of non-metals, VASP's single points repeated 133 of r²SCAN+rVV10's barriers to 0.008 eV on average (1% of their mean size), and 159 reaction energies to 0.012 eV (1%). A finer k-mesh moved such values by under 0.01 eV on average (under 1%), and by 0.17 eV at most.", "Energies are electronic ones, extrapolated to no smearing, with no zero-point, thermal or entropy terms and no spin–orbit coupling. They hold for this slab and coverage, and the slab's size wasn't varied for this case."], "reacting_bonds": {"site_and_mechanism": "over one Ir atom (as the search began, since a pair that it drew together doesn't meet on the path)", "bonds_to_break": ["O65–O66"], "pairs_that_the_search_drew_together": ["O65–Ir52", "O66–Ir52"]}, "outcome": "One saddle was found on the path.", "values": [{"quantity": "barrier", "definition": "The energy of the saddle less that of the adsorbed complex. The path itself starts 0.04 eV above the latter, and no barrier between those two was calculated.", "eV": {"r²SCAN+rVV10": 0.14, "rev-vdW-DF2": 0.1, "RPBE": 0.19}, "agreement": "The slab's 2 methods with dispersion span 0.04 eV, or 29% of r²SCAN+rVV10's value.", "zero_point_term_to_add_eV": {"r²SCAN+rVV10": -0.04}}, {"quantity": "saddle's energy from the gas", "definition": "The energy of the saddle less that of the reactants apart. It's negative where the saddle lies below the gas's level.", "eV": {"r²SCAN+rVV10": -1.22, "rev-vdW-DF2": -1.33, "RPBE": -0.51}, "agreement": "The slab's 2 methods with dispersion agree on the sign, and span 0.11 eV, or 9% of r²SCAN+rVV10's value. RPBE, without dispersion, has the same sign as r²SCAN+rVV10.", "zero_point_term_to_add_eV": {"r²SCAN+rVV10": 0.01}}, {"quantity": "reverse barrier", "definition": "The energy of the saddle less that of the path's end.", "eV": {"r²SCAN+rVV10": 1.34, "rev-vdW-DF2": 1.2, "RPBE": 1.24}, "agreement": "The slab's 2 methods with dispersion span 0.14 eV, or 10% of r²SCAN+rVV10's value.", "zero_point_term_to_add_eV": {"r²SCAN+rVV10": -0.02}}, {"quantity": "adsorption energy", "definition": "The energy of the adsorbed complex less that of the reactants apart. It's negative where the gas binds, before it reacts. Only places near the reacting sites were searched.", "eV": {"r²SCAN+rVV10": -1.37, "rev-vdW-DF2": -1.43, "RPBE": -0.71}, "agreement": "The slab's 2 methods with dispersion agree on the sign, and span 0.06 eV, or 4% of r²SCAN+rVV10's value. RPBE, without dispersion, has the same sign as r²SCAN+rVV10.", "zero_point_term_to_add_eV": {"r²SCAN+rVV10": 0.05}}, {"quantity": "reaction energy", "definition": "The energy of the path's end less that of the reactants apart. It's negative where the step releases energy. The product is the minimum in which this path ends, and may not be the lowest.", "eV": {"r²SCAN+rVV10": -2.57, "rev-vdW-DF2": -2.52, "RPBE": -1.76}, "agreement": "The slab's 2 methods with dispersion agree on the sign, and span 0.05 eV, or 2% of r²SCAN+rVV10's value. RPBE, without dispersion, has the same sign as r²SCAN+rVV10.", "zero_point_term_to_add_eV": {"r²SCAN+rVV10": 0.03}}, {"quantity": "reaction energy to the lowest product found", "definition": "The same equation's energy, to the lowest product of a separate search over sites and conformers, which a learned potential proposed and DFT relaxed. No path to that product was calculated. This case's series take this value. Its route or site, before it relaxed: over one Ir atom. In it O65 is bonded to Ir53, Ir49 and Ir52; O66 is bonded to Ir63, Ir64 and Ir52.", "eV": {"r²SCAN+rVV10": -3.8, "rev-vdW-DF2": -3.62, "RPBE": -2.67}, "agreement": "The slab's 2 methods with dispersion agree on the sign, and span 0.18 eV, or 5% of r²SCAN+rVV10's value. RPBE, without dispersion, has the same sign as r²SCAN+rVV10."}], "rate_constants": {"about": "log₁₀ of rates in s⁻¹ over one saddle at one site, by harmonic transition-state theory. Each takes its method's energies, and r²SCAN+rVV10's quantum vibrations of the atoms that the zero-point terms cover, with those under 50 cm⁻¹ raised to that. The spread is that of the methods with dispersion. It isn't the whole error, since tunnelling, other paths, anharmonic motion and the other atoms' entropy are left out. None is given where a barrier is too low for the theory, or from a molecule that the method binds by under 3kT. They haven't been checked against measurements, and aren't rates of growth or etching.", "tables": [{"of": "From the adsorbed complex over the saddle. The molecule can desorb instead, so this doesn't rank gases by how readily they react.", "rates": [{"celsius": 100, "log10_per_second": {"r²SCAN+rVV10": 11.3, "rev-vdW-DF2": 11.9, "RPBE": 10.6}, "spread_in_decades": 0.6}, {"celsius": 200, "log10_per_second": {"r²SCAN+rVV10": 11.7, "rev-vdW-DF2": null, "RPBE": 11.1}}, {"celsius": 300, "log10_per_second": {"r²SCAN+rVV10": 11.9, "rev-vdW-DF2": null, "RPBE": 11.5}}, {"celsius": 400, "log10_per_second": {"r²SCAN+rVV10": 12.1, "rev-vdW-DF2": null, "RPBE": 11.7}}]}, {"of": "Backwards from the path's end over the saddle.", "rates": [{"celsius": 100, "log10_per_second": {"r²SCAN+rVV10": -5.4, "rev-vdW-DF2": -3.4, "RPBE": -4.1}, "spread_in_decades": 2.0}, {"celsius": 200, "log10_per_second": {"r²SCAN+rVV10": -1.6, "rev-vdW-DF2": 0.0, "RPBE": -0.5}, "spread_in_decades": 1.6}, {"celsius": 300, "log10_per_second": {"r²SCAN+rVV10": 0.9, "rev-vdW-DF2": 2.2, "RPBE": 1.8}, "spread_in_decades": 1.3}, {"celsius": 400, "log10_per_second": {"r²SCAN+rVV10": 2.7, "rev-vdW-DF2": 3.8, "RPBE": 3.4}, "spread_in_decades": 1.1}]}]}, "notes": ["In rev-vdW-DF2 the atoms' moments differ much from r²SCAN+rVV10's in the path's end.", "In RPBE the atoms' moments differ much from r²SCAN+rVV10's in the path's end."], "states": {"about": "All of these are r²SCAN+rVV10's, unless a key names another method. An atom's number is its place in the cell, and a bonded neighbour is any atom within about 1.3 times the sum of the covalent radii, which at a saddle can be a mere contact. Energies count from the surface before the step, with any arriving gas far away. An imaginary wavenumber is from DFT's curvature along a direction that the optimiser's model gave, so its size is a lower limit. Stiff vibrations are the harmonic ones above 1300 cm⁻¹, of the atoms around the reacting bonds alone. Atoms' moments are Hirshfeld's. Where a molecule has no bound empty level, its LUMO is a state of its box. A d band's centre is taken from 10 eV below the Fermi level to 5 eV above. The dipole is the whole cell's, and is positive where its positive end is on top.", "in_order": [{"state": "the surface before the step", "is": "a minimum", "bonded_neighbours_Å": {"Ir52": "9 Ir at 2.68 to 2.71"}, "bader_charges_e": {"Ir52": -0.07}, "work_function_eV": 5.63, "d_band_centres_from_the_fermi_level_eV": {"Ir52": -2.39}, "dipole_e_Å": 0.01}, {"state": "the arriving gas", "is": "a molecule of O₂", "lengths_Å": {"O65–O66": 1.21}, "stiff_vibrations_per_cm": [1627], "bonded_neighbours_Å": {"O65": "O66 1.21", "O66": "O65 1.21"}, "bader_charges_e": {"O65": 0.0, "O66": 0.0}, "moments_muB": {"molecule": 2.0, "O65": 1.0, "O66": 1.0}, "homo_lumo_gap_eV": {"r²SCAN+rVV10": 3.44}}, {"state": "the adsorbed complex", "is": "a minimum off the path, the lowest that was found with the gas whole, which may lie at another site", "energy_eV": -1.37, "lengths_Å": {"O65–O66": 1.39, "O66–Ir51": 1.96, "O65–Ir52": 1.96}, "bonded_neighbours_Å": {"Ir51": "O66 1.96, 9 Ir at 2.68 to 2.78", "Ir52": "O65 1.96, 9 Ir at 2.68 to 2.78", "O65": "O66 1.39, Ir52 1.96", "O66": "O65 1.39, Ir51 1.96"}, "bader_charges_e": {"Ir51": 0.26, "Ir52": 0.26, "O65": -0.35, "O66": -0.35, "sum over the atoms from the gas": -0.7}, "work_function_eV": 5.84, "dipole_e_Å": -0.1, "other_bonds_since_the_reactants": "Ir51–O66 formed"}, {"state": "the path's start", "is": "a minimum", "energy_eV": -1.32, "lengths_Å": {"O65–O66": 1.44, "O65–Ir52": 2.14, "O66–Ir52": 2.89}, "other_bonds_since_the_reactants": "Ir49–O65 and Ir53–O66 formed"}, {"state": "the saddle", "is": "a saddle", "energy_eV": -1.22, "lengths_Å": {"O65–O66": 1.67, "O65–Ir52": 2.06, "O66–Ir52": 2.91}, "imaginary_wavenumber_per_cm": 468, "bonded_neighbours_Å": {"Ir52": "O65 2.06, 9 Ir at 2.68 to 2.79", "O65": "Ir49 2.06, Ir52 2.06", "O66": "Ir53 1.87"}, "bader_charges_e": {"Ir52": 0.19, "O65": -0.52, "O66": -0.45, "sum over the atoms from the gas": -0.96}, "work_function_eV": 5.86, "dipole_e_Å": -0.12, "other_bonds_since_the_reactants": "Ir49–O65 and Ir53–O66 formed"}, {"state": "the path's end", "is": "a minimum", "energy_eV": -2.57, "lengths_Å": {"O65–O66": 3.16, "O65–Ir52": 2.03, "O66–Ir52": 3.34}, "bonded_neighbours_Å": {"Ir52": "O65 2.03, 9 Ir at 2.67 to 2.81", "O65": "Ir49 2.02, Ir52 2.03, Ir64 2.03", "O66": "Ir53 1.76"}, "bader_charges_e": {"Ir52": 0.2, "O65": -0.8, "O66": -0.58, "sum over the atoms from the gas": -1.38}, "moments_muB": {"cell": 1.03, "Ir52": 0.02, "O65": 0.0, "O66": 0.63}, "work_function_eV": 5.91, "dipole_e_Å": -0.15, "other_bonds_since_the_reactants": "Ir49–O65, Ir53–O66 and Ir64–O65 formed"}]}, "structures": {"about": "Positions in Å of the reacting groups and the atoms that hold them, with the vacuum along +z. The slab is periodic in its plane, so two bonded atoms may be printed a cell apart. The minima and saddles are r²SCAN+rVV10's.", "the path's start": "Ir49 -0.03 6.23 12.63; Ir52 1.31 3.90 12.63; Ir53 2.74 6.27 12.64; Ir64 -1.40 3.88 12.56; O65 0.92 5.23 14.26; O66 2.15 5.94 14.49", "the saddle": "Ir49 -0.03 6.22 12.64; Ir52 1.31 3.90 12.64; Ir53 2.74 6.28 12.67; Ir64 -1.41 3.88 12.56; O65 0.80 5.16 14.19; O66 2.24 5.98 14.45", "the path's end": "Ir49 -0.04 6.30 12.63; Ir52 1.37 3.86 12.62; Ir53 2.76 6.29 12.81; Ir64 -1.39 3.89 12.65; O65 0.01 4.71 13.88; O66 2.69 6.24 14.57"}, "run_times": ["search for the step's paths with the learned potential PET-MAD and D3(BJ) (66 atoms): 968 s on 16 vCPUs (AMD EPYC).", "first guesses at the step's saddles with the learned potential PET-MAD and D3(BJ) (66 atoms): 235 s on 16 vCPUs (AMD EPYC).", "searches for saddles and their ends with a learned potential, and not DFT, 3 runs (66 atoms): 8 to 110 s each on one shared H100.", "turning groups about their bonds, with no energies: 3 s on 4 vCPUs (Intel Xeon).", "relaxations with a learned potential, and not DFT, 2 runs (66 atoms): 16 to 23 s each on one shared H100.", "checks of the proposed structures with the learned potential PET-MAD and D3(BJ), 2 runs (66 atoms): 14 to 104 s each on 8 vCPUs (AMD EPYC).", "r²SCAN+rVV10 relaxation in our DFT code, with the learned potential PET-MAD choosing the steps, 7 runs (64 to 66 atoms): 104 to 1,328 s each on 16 vCPUs (AMD EPYC, Intel Xeon).", "r²SCAN+rVV10 single point in our DFT code, with a search for lower electronic states, 10 runs (64 to 66 atoms): 474 to 2,462 s each on 16 vCPUs (AMD EPYC, AMD EPYC 9755, Intel Xeon, Intel Xeon 6975P-C).", "r²SCAN+rVV10 relaxation of a molecule in our DFT code, with the learned potential PET-MAD choosing the steps (2 atoms): 132 s on 8 vCPUs (Intel Xeon).", "r²SCAN+rVV10 single point of a molecule in our DFT code, with a search for lower electronic states (2 atoms): 92 s on 8 vCPUs (Intel Xeon).", "r²SCAN+rVV10 search for saddles and their ends in our DFT code, with the learned potential PET-MAD choosing the steps (66 atoms): 27,866 s on 16 vCPUs (Intel Xeon).", "search for the lowest product with the learned potential PET-MAD and D3(BJ) (66 atoms): 187 s on 16 vCPUs (AMD EPYC).", "rev-vdW-DF2 single point in our DFT code, with a search for lower electronic states, 2 runs (64 to 66 atoms): 271 to 428 s each on 16 vCPUs (AMD EPYC).", "RPBE single point in our DFT code, with a search for lower electronic states, 2 runs (64 to 66 atoms): 664 to 750 s each on 16 vCPUs (Intel Xeon).", "rev-vdW-DF2 single point of a molecule in our DFT code, with a search for lower electronic states (2 atoms): 84 s on 8 vCPUs (Intel Xeon).", "RPBE single point of a molecule in our DFT code, with a search for lower electronic states (2 atoms): 23 s on 8 vCPUs (Intel Xeon).", "rev-vdW-DF2 single points on 3 structures in our DFT code, with a search for lower electronic states (66 atoms): 1,840 s on 16 vCPUs (AMD EPYC).", "RPBE single points on 3 structures in our DFT code, with a search for lower electronic states (66 atoms): 790 s on 16 vCPUs (AMD EPYC).", "r²SCAN+rVV10 force constants by finite differences in our DFT code, 4 runs (64 to 66 atoms): 224 to 1,447 s each on 16 vCPUs (AMD EPYC, Intel Xeon).", "r²SCAN+rVV10 force constants by finite differences in our DFT code (2 atoms): 153 s on 8 vCPUs (Intel Xeon)."]}